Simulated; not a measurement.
{"formula": "Na2ZnBr4", "space_group": "Pnma", "property": "dielectric response", "method": {"name": "r²SCAN perturbation theory for the field, and r²SCAN+rVV10 finite displacements for the vibrations, at 0 K", "program": "dft", "known_error": "In our tests against measurements, in r²SCAN, electronic permittivities of main-group and closed-shell compounds were typically 4% too high (65 crystals), and static ones under 20 were 4% off (85, mostly measured at room temperature)."}, "notes": ["The indices and the reflectance, at normal incidence, hold well below the gap and above the vibrations, and the polarisability is by Clausius and Mossotti's relation. A single permittivity is a mean over directions, and the single index and the reflectance follow from the mean electronic permittivity. The principal indices are listed lowest first, and the birefringence is their spread.", "Tensors have x along a and y in the plane of a and b, and a Born tensor is that of the atom at its site's listed position, with a row for each direction of the field. An element's sites are numbered in the structure's order.", "The listed frequencies are harmonic, at Γ and transverse, with each degenerate set given once. Stability away from Γ wasn't calculated.", "The remaining notes are on the crystal's structure and ground state.", "The gap of a halide in r²SCAN+rVV10 is typically 25 to 35% too narrow, by our tests."], "caution": "The crystal's structure or ground state is in some doubt; see the notes after the results.", "structure": {"cell": {"a": 14.264, "b": 8.386, "c": 6.713}, "sites": [["Na", "4a", 0, 0, 0], ["Na", "4c", 0.2323, 0.25, 0.4897], ["Zn", "4c", 0.4101, 0.25, 0.9033], ["Br", "4c", 0.0671, 0.25, 0.7378], ["Br", "4c", 0.4094, 0.25, 0.258], ["Br", "8d", 0.1671, 0.5216, 0.254]], "relaxed_in": "r²SCAN+rVV10", "starting_structure": "a measured one from the Crystallography Open Database"}, "values": {"static_permittivity": 4.95, "electronic_permittivity": 2.86, "ionic_permittivity": 2.09, "refractive_index": 1.69, "principal_refractive_indices": [1.678, 1.679, 1.715], "birefringence": 0.036, "reflectance_below_the_gap": 0.066, "electronic_polarisability_Å3_per_formula_unit": 18.3, "static_permittivity_tensor": [[4.82, 0, 0], [0, 4.96, 0], [0, 0, 5.06]], "electronic_permittivity_tensor": [[2.82, 0, 0], [0, 2.82, 0], [0, 0, 2.94]], "born_charges_e": [{"site": "Na1", "mean": 1.08, "tensor": [[0.94, -0.19, 0.06], [-0.15, 1.1, -0.1], [-0.03, 0.04, 1.21]]}, {"site": "Na2", "mean": 1.16, "tensor": [[1.26, 0, 0.04], [0, 1.14, 0], [-0.04, 0, 1.08]]}, {"site": "Zn", "mean": 1.86, "tensor": [[1.72, 0, 0], [0, 1.8, 0], [0.02, 0, 2.07]]}, {"site": "Br1", "mean": -1.01, "tensor": [[-1.37, 0, -0.11], [0, -0.74, 0], [-0.07, 0, -0.91]]}, {"site": "Br2", "mean": -1.04, "tensor": [[-0.74, 0, 0], [0, -0.73, 0], [0, 0, -1.63]]}, {"site": "Br3", "mean": -1.03, "tensor": [[-0.91, 0.24, 0.07], [0.28, -1.28, -0.1], [0.06, -0.06, -0.91]]}], "infrared_active_frequencies_cm-1": [32, 37, 45, 53, 53, 62, 64, 68, 70, 76, 80, 88, 100, 104, 141, 142, 145, 148, 152, 152, 153, 157, 158, 160, 170, 177, 178, 182, 191, 199, 200, 213, 228, 230, 234], "permittivity_that_each_adds": [0.01, 0.03, 0.0, 0.03, 0.0, 0.02, 0.0, 0.01, 0.0, 0.0, 0.05, 0.06, 0.0, 0.03, 0.02, 0.01, 0.4, 0.15, 0.07, 0.0, 0.22, 0.0, 0.16, 0.0, 0.04, 0.25, 0.01, 0.18, 0.05, 0.01, 0.1, 0.07, 0.02, 0.08, 0.0], "other_optical_frequencies_cm-1": [25, 33, 33, 39, 44, 45, 48, 52, 55, 57, 61, 67, 67, 67, 70, 73, 75, 77, 78, 85, 86, 88, 89, 96, 101, 106, 116, 141, 148, 150, 151, 152, 154, 155, 162, 164, 175, 177, 190, 197, 197, 199, 206, 212, 227, 230], "highest_polar_longitudinal_frequency_cm-1": 249}, "ground_state": {"method": "r²SCAN+rVV10", "program": "dft", "energy_above_hull_meV_per_atom": 0, "magnetic_order": "none"}, "notes_on_the_results": {"notes": ["Of the 2.09 that the ions add to the mean permittivity, 0.40 comes from the vibration at 145 cm⁻¹ (kinetic energy 64% Na and 35% Br), 0.25 from that at 177 cm⁻¹ (77% Na and 15% Br) and 0.22 from that at 153 cm⁻¹ (73% Na and 25% Br). The polar vibrations' mean frequency, weighted by what each adds and taken over inverse squares, is 151 cm⁻¹. That leaves out those under 80 cm⁻¹, which together add only 0.10.", "The lowest optical vibration's kinetic energy is 77% Br, 13% Zn and 11% Na, and the highest one's 60% Zn and 34% Br.", "The structure's symmetry forbids piezoelectricity.", "The remaining notes are on the crystal's structure and ground state.", "Learned potentials relaxed some other structures of this formula and put them higher, and DFT didn't calculate them, so one may still be lower."]}, "run_times": {"this_property": ["r²SCAN+rVV10 finite-difference Γ-point phonons with their ground state (28 atoms, 12 k-points): 1.8 min on 16 vCPUs (AMD EPYC).", "r²SCAN DFPT permittivity and Born charges with their ground state (28 atoms, 12 k-points, further k-points of its own for the field's response): 1.9 min on 4 vCPUs (Intel Xeon 6975P-C).", "Together these used 37 vCPU-minutes."]}}